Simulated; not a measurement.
{"formula": "Eu3As2S8", "space_group": "R-3c", "property": "band gap and magnetic moments under pressure", "method": {"name": "r²SCAN+rVV10, from cells of slightly less and more volume with the shape and atoms relaxed, at 0 K", "program": "dft", "known_error": "In our tests of r²SCAN on nine mostly stiff crystals without moments, the gap's dE/d ln V was on average 1.0 eV from the measured one and its dE/dP 7 meV per GPa, though a soft crystal's error per GPa can be many times that, and those tests say nothing of a magnet's slopes."}, "notes": ["The remaining notes are on the crystal's structure and ground state.", "r²SCAN can make the volume of a compound of divalent Eu 5% too small.", "r²SCAN puts europium's filled 4f states too high, so the real gap may be much wider than r²SCAN's.", "r²SCAN+rVV10 can choose the wrong magnetic order, or give one to a crystal that really has none."], "caution": "Some of these results are doubtful; see the notes after them.", "values": {"gap_slope_with_pressure_meV_per_GPa": -17.6, "gap_slope_with_log_volume_eV": 0.58, "least_direct_gap_slope_with_log_volume_eV": 0.55, "log_moment_slope_with_log_volume": 0.04, "hydrostatic_bulk_modulus_GPa": 32.7}, "structure": {"cell": {"a": 9.078, "c": 27.301}, "sites": [["Eu", "18e", 0.3216, 0, 0.25], ["As", "12c", 0, 0, 0.1599], ["S", "12c", 0, 0, 0.0788], ["S", "36f", 0.0369, 0.2435, 0.6858]], "relaxed_in": "r²SCAN+rVV10", "starting_structure": "a measured one from the Crystallography Open Database"}, "ground_state": {"method": "r²SCAN+rVV10", "program": "dft", "energy_above_hull_meV_per_atom": 39, "band_gap_eV": 0.29, "magnetic_order": "antiferromagnetic", "kind_of_order_is_decided_in_this_method": false}, "notes_on_the_results": {"notes": ["With 1% less and more volume (steps of 0.01 in ln V), and the shape and atoms relaxed, in the same magnetic order, the pressure changes by +0.33 and −0.32 GPa, which is a bulk modulus of 32.7 GPa. Each 1% of volume changes a by 0.40% and c by 0.20%.", "The r²SCAN+rVV10 gap changes by −6 meV when squeezed and by +6 meV when stretched, so dE/d ln V is 0.58 eV and dE/dP is −17.6 meV per GPa.", "The least direct gap changes by −5 meV when squeezed and by +6 meV when stretched, so its dE/d ln V is 0.55 eV and its dE/dP is −16.8 meV per GPa.", "The integral of the spin density's size, which is 1.63 μB per atom, changes by −0.04% when squeezed and by +0.04% when stretched, so d ln m/d ln V is 0.04.", "A slope of under 1 eV in the volume is within the method's error, so even its sign is unsure.", "The remaining notes are on the crystal's structure and ground state.", "Its volume ends 5% smaller than in the measured structure from which it began, which is beyond the usual error.", "The magnetic order is undecided, since the lowest states are too close to rank with confidence.", "The gap depends on the order: in r²SCAN+rVV10 and on the same k-points, another state, with a net moment of 7.0 μB per formula unit, has a gap that is 0.07 eV narrower."]}, "run_times": {"this_property": ["r²SCAN+rVV10 relaxation in a fixed cell, 5 runs (26 atoms, 4×4×4 k-mesh, spin-polarised): from 31 s (1 step) to 1.9 min (5 steps) on 16 vCPUs (AMD EPYC), summing to 6.5 min.", "r²SCAN+rVV10 single point with band energies, 3 runs (26 atoms, 4×4×4 k-mesh, spin-polarised): from 62 s (bands at 32 k-points) to 65 s (bands at 31 k-points) on 16 vCPUs (AMD EPYC), summing to 3.2 min.", "Together these used 2.6 vCPU-hours."]}}